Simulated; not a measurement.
{"formula": "MgTe2", "space_group": "Pa-3", "property": "surface energy and band edges", "of": {"face": "(1 0 0)", "termination": "Te, with Mg at 0.80 Å beneath it as cut"}, "method": {"name": "r²SCAN+rVV10 on a slab, with HSE06 for the band edges that are marked so", "program": "dft", "known_error": "In our tests on ten faces, ionisation energies were on average 0.4 eV off in HSE06 and 0.8 in r²SCAN, and up to 1.1 and 1.7 too low (MgO), and seven faces' affinities 0.3 and 0.4 eV off on average, and up to 0.9 and 1.2; the surface energy is untested."}, "notes": ["The cut breaks 8.1 Mg–Te (2.95 Å) bonds per nm², for the two new faces together.", "The slab is bare and stoichiometric. A learned potential (PET-OMat) chose its cut and starting positions, from which r²SCAN+rVV10 relaxed it, with its middle held. A reconstruction may have been missed.", "The values leave out spin–orbit coupling.", "The remaining notes are on the crystal's structure and ground state.", "The gap in r²SCAN+rVV10 is typically 20 to 30% too narrow, by our tests."], "values": {"surface_energy_J_per_m2": 0.42, "ionisation_energy_eV": 5.32, "electron_affinity_eV": 3.98, "ionisation_energy_hse06_eV": 5.52, "electron_affinity_hse06_eV": 3.7, "gap_at_face_eV": 1.34, "tensile_surface_stress_averaged_over_directions_N_per_m": 0.8, "outer_atoms_move_out_from_slab_middle_A": {"Te": 0.12}}, "structure": {"cell": {"a": 7.044}, "sites": [["Mg", "4a", 0, 0, 0], ["Te", "8c", 0.3868, 0.3868, 0.3868]], "relaxed_in": "r²SCAN+rVV10", "starting_structure": "a measured one from the Crystallography Open Database", "slab": {"atoms": 36, "thickness_A": 21.1, "surface_cell": {"a": 7.04, "b": 7.04, "gamma": 90.0}}}, "ground_state": {"method": "r²SCAN+rVV10", "program": "dft", "energy_above_hull_meV_per_atom": 0, "magnetic_order": "none"}, "run_times": {"this_property": ["The learned potential PET-OMat, first guess at the structure, which DFT may not use (12 atoms): 11 s on 4 vCPUs (AMD EPYC).", "The learned potential PET-OMat, screening and relaxations of candidate slabs, 3 runs (at most 128 atoms): from 60 s (1 face) to 4.8 min (8 faces) on 16 vCPUs (AMD EPYC), summing to 7.2 min.", "r²SCAN+rVV10 relaxation in a fixed cell (24 atoms, 9 k-points, cell with vacuum, 4 steps): 52 s on 4 vCPUs (AMD EPYC 9R45).", "r²SCAN+rVV10 relaxation in a fixed cell, 9 runs (cell with vacuum): from 34 s (36 atoms, 6 k-points, 4 steps) to 2.4 min (72 atoms, 6 k-points, 5 steps) on 16 vCPUs (AMD EPYC), summing to 12 min.", "r²SCAN+rVV10 single point, 6 runs: from 12 s (12 atoms, 48 k-points) to 3.5 min (48 atoms, 6 k-points, cell with vacuum) on 4 vCPUs, summing to 5.3 min.", "r²SCAN+rVV10 single point, 13 runs (cell with vacuum): from 18 s (36 atoms, 4 k-points) to 82 s (72 atoms, 6 k-points) on 16 vCPUs (AMD EPYC), summing to 9.7 min.", "r²SCAN+rVV10 single point with band energies, 5 runs (cell with vacuum): from 48 s (36 atoms, 9 k-points, bands at 16 k-points) to 3.5 min (72 atoms, 6 k-points, bands at 14 k-points) on 16 vCPUs (AMD EPYC), summing to 12 min.", "r²SCAN+rVV10 single point with band energies, 2 runs (12 atoms, bands at 1 k-point): 9 s (3×3×3 k-mesh) and 10 s (54 k-points) on 4 vCPUs (AMD EPYC).", "HSE06 single point with band energies (12 atoms, 54 k-points, bands at 1 k-point): 24 s on 16 vCPUs (AMD EPYC).", "HSE06 single point, 4 runs (cell with vacuum): from 5.1 min (24 atoms, 4 k-points) to 22 min (48 atoms, 2 k-points) on 16 vCPUs (AMD EPYC), summing to 63 min.", "HSE06 single point (48 atoms, 2 k-points, cell with vacuum): 36 min on 32 vCPUs (AMD EPYC).", "Together these used 47 vCPU-hours.", "These runs were for 5 cuts of its faces together."]}}